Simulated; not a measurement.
{"formula": "Cs3Sb2I9", "space_group": "P-3m1", "property": "relaxed structure and ground state", "method": {"name": "revPBE", "program": "dft", "in_general": "The crystal is relaxed with density functional theory in a plane-wave PAW code, using revPBE, a GGA functional, with spin. DFT starts from a learned potential's guess (PET-MAD or PET-OMat) where that lies near the starting structure, and from the starting structure too where the guess goes far. A few collinear magnetic orders are tried wherever a moment survives, and the relaxation keeps the starting symmetry unless such an order lowers it. All this is at 0 K, for perfectly ordered crystals, without zero-point energy, spin–orbit coupling, a Hubbard U or long-range dispersion forces.", "caveats": ["Spin–orbit coupling, which is left out, may narrow this gap. In our tests on 207 iodides, pooled over methods from PBE and r²SCAN to hybrids and G₀W₀, it took 0.2 eV off the gap in the median, and up to 0.5."]}, "structure": {"cell": {"a": 8.993, "c": 11.246}, "sites": [["Cs", "1a", 0, 0, 0], ["Cs", "2d", "1/3", "2/3", 0.2986], ["Sb", "2d", "1/3", "2/3", 0.8212], ["I", "3e", 0.5, 0, 0], ["I", "6i", 0.176, 0.824, 0.6801]], "relaxed_in": "revPBE", "starting_structure": "a measured one from the Crystallography Open Database", "before_relaxation": {"space_group": "P-3m1", "cell": {"a": 8.435, "c": 10.39}, "sites": [["Cs", "1a", 0, 0, 0], ["Cs", "2d", "1/3", "2/3", 0.3257], ["Sb", "2d", "1/3", "2/3", 0.8096], ["I", "3e", 0.5, 0, 0], ["I", "6i", 0.1677, 0.8323, 0.6608]]}}, "values": {"volume_Å3_per_atom": 56.26, "density_g_per_cm3": 3.76, "formation_energy_eV_per_atom": -0.912, "band_gap_eV": 1.88, "least_direct_gap_eV": 1.88, "magnetic_order": "none"}, "measured": ["Measured at an unlisted temperature: a = 8.435 Å and c = 10.390 Å (Zhurnal Strukturnoi Khimii 40, 705, 1999; COD 1520793). The relaxed volume is 23.0% larger. In the measured cell, the relaxed fractional coordinates put every atom within 0.29 Å of its measured place. One Cs atom's nearest neighbours in the measured crystal include I at 4.24 Å, and in the relaxed one those two lie 4.94 Å apart."], "notes_on_the_results": {"notes": ["Relaxed Cs₃Sb₂I₉: space group P-3m1, 14 atoms in the primitive cell, 56.26 Å³ per atom, 3.76 g/cm³", "Neighbours: Cs1 has 12 I (6 at 4.50 and 6 at 4.52 Å) [CsI₁₂ cuboctahedron]. Cs2 has 12 I (3 at 4.24, 6 at 4.51 and 3 at 4.94 Å) [CsI₁₂ cuboctahedron]. Sb has 6 I (3 at 2.92 and 3 at 3.28 Å). I1 has 2 Sb at 3.28 Å (180° apart) and 4 Cs (2 at 4.24 and 2 at 4.50 Å). I2 has 1 Sb at 2.92 Å and 4 Cs (2 at 4.51, 1 at 4.52 and 1 at 4.94 Å).", "The strongest bonds, judged by their lengths, form a three-dimensional network, which would be layers without the Cs–I bonds of 4.94 Å or more.", "Formation energy: −0.912 eV per atom, from bcc Cs (space group Im-3m), rhombohedral Sb (space group R-3m) and solid I₂ (space group Cmce).", "Magnetism: no moments survive from a start with parallel spins.", "Band gap (revPBE): 1.88 eV, direct, at Γ. Spin–orbit coupling, which is left out, may narrow this gap. In our tests on 207 iodides, pooled over methods from PBE and r²SCAN to hybrids and G₀W₀, it took 0.2 eV off the gap in the median, and up to 0.5."]}, "run_times": {"this_calculation": ["revPBE single point (14 atoms, 18 k-points, spin-polarised): 75 s on 4 vCPUs (Intel Xeon).", "revPBE relaxation, 2 runs (14 atoms, 18 k-points): 62 s (2 steps) and 3.4 min (12 steps) on 4 vCPUs (Intel Xeon).", "revPBE relaxation (14 atoms, 72 k-points, 2 steps): 9 s on 16 vCPUs (AMD EPYC).", "revPBE single point with band energies (14 atoms, 18 k-points, bands at 35 k-points): 14 s on 16 vCPUs (Intel Xeon).", "revPBE single point with band energies (14 atoms, 18 k-points, bands at 9 k-points): 61 s on 4 vCPUs (Intel Xeon).", "Together these used 33 vCPU-minutes."]}}